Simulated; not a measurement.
{"formula": "Co3Be2Si", "space_group": "P-3m1", "property": "optical response and colour of a metal", "method": {"name": "r²SCAN", "program": "dft", "known_error": "In our tests on 21 metals, its reflectance near 633 nm missed the measured one by 4 percentage points in the median, but by 19 to 28 in copper, TiN and AuAl₂, and in an earlier test by 38 in VN."}, "notes": ["The spectrum is that of independent particles, without local fields or spin–orbit coupling. The free electrons' damping isn't calculated, but taken as 0.1 eV. The transitions between bands are smeared by 0.1 eV, and their lifetimes, which would smooth peaks and dips, are left out.", "A reflectance is a flat surface's at normal incidence, and the colour is that of its mirror reflection in daylight. They and ε are means over polarisations. The film is free-standing and has that mean ε, and the sunlight is AM1.5G. The sphere is far smaller than the wavelength, and a value for a range is a mean over photon energy. The dip is the lowest clear local minimum from 390 to 750 nm, and its place is only rough.", "The lowest plasmon is taken as the first energy at which ε₁ rises through zero with an ε₂ under 2, or under 5 if that zero is sharp. The strongest peak of energy loss can lie far higher. Over 8 eV ε₁ often grazes zero, so the plasmon can be many eV wide, and another zero could have counted. Its energy hasn't been tested against measurement."], "values": {"unscreened_plasma_energy_of_free_electrons_eV": 5.29, "least_unscreened_plasma_energy_over_polarisations_eV": 5.18, "polarisation_of_plasmon_and_onset": "none, as they are those of the mean ε", "lowest_plasmon_eV": 22.68, "interband_onset_eV": null, "reflectance_percent": {"450 nm": 43, "550 nm": 53, "633 nm": 52, "650 nm": 52}, "permittivity_at_633_nm": {"ε1": 1.8, "ε2": 19}, "dip_in_reflectance": {"wavelength_nm": 450, "reflectance_percent": 43}, "interband_ε2": {"0.5 eV": 21, "0.75 eV": 16, "1 eV": 16, "1.25 eV": 18, "1.5 eV": 18, "2 eV": 19, "3 eV": 14, "5 eV": 3.4}, "colour_CIELAB": {"L*": 77, "a*": -3, "b*": 8, "C*": 8}, "sunlight_absorbed_by_an_opaque_piece_percent": 45, "daylight_through_a_10_nm_film_percent": 25, "width_of_hyperbolic_range_eV": 0.0, "absorption_of_a_small_sphere_in_water_um2_per_um3": {"400 to 700 nm": 16, "700 to 1350 nm": 7.0}, "mean_interband_ε2_from_800_to_2500_nm": 17}, "structure": {"cell": {"a": 3.714, "c": 4.557}, "sites": [["Co", "1a", 0, 0, 0], ["Co", "2d", "1/3", "2/3", 0.3316], ["Be", "2d", "1/3", "2/3", 0.8433], ["Si", "1b", 0, 0, 0.5]], "relaxed_in": "r²SCAN", "starting_structure": "a guess, made by putting other elements into another crystal's structure, and relaxing or resizing it with learned potentials"}, "ground_state": {"method": "r²SCAN", "program": "dft", "energy_above_hull_meV_per_atom": 0, "magnetic_order": "none"}, "notes_on_the_results": {"notes": ["The free electrons' plasma energy is 5.29 eV (5.3 across c and 5.2 along c). The mean ε₁ first rises through zero at 1.31 eV, but with an ε₂ of 20 that is too damped to count as a plasmon. The lowest zero that is sharp, or has little loss, is the plasmon at 22.68 eV.", "Up to 8 eV, the mean ε₂ of the transitions between bands has local peaks of 19 at 1.8 eV and 14 at 6.0 eV. It is already over 1 at 0.3 eV, the lowest energy that is looked at, so no onset is given. A clear window, in which it stays under 1 just above the plasmon, is looked for only where the plasmon lies under 5 eV.", "At 633 nm, depending on the polarisation, it reflects 53% across c and 50% along c, a contrast of 3 points.", "Between 0.5 and 5 eV, a small sphere of it in water absorbs with its most prominent peak at 4.00 eV, where its cross-section for each volume is 62 μm² per μm³ and ε is −1.0 + 5.7i. The sphere's plasmon needs ε₁ near −3.5 and a small ε₂.", "From 6.79 eV to 6.95 eV, ε₁ is negative for one polarisation and positive for another, and that is the widest of several such stretches. But to count as hyperbolic it has to be larger in size than ε₂ in both, and no such range is 0.05 eV wide. Within that stretch it comes nearest at 6.86 eV, where ε is 0.40 + 5.8i across c and −0.38 + 6.0i along c."]}, "run_times": {"this_property": ["r²SCAN single point with independent-particle optics (6 atoms, 1,152 k-points, 65 bands, k·p interpolation between the k-points): 53 s on 4 vCPUs (Intel Xeon)."]}}